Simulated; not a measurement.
{"formula": "Ni2RhPt8", "space_group": "C2/m", "property": "relaxed structure and formation energy", "method": {"name": "r²SCAN", "program": "dft", "known_error": "On magnetic metals in our tests, it missed measured formation enthalpies by 0.08 eV per atom and volumes by 2% on average. Its competing phases and elements may have used any of our builds. Put on one zero, their energies agreed within 0.13 meV per atom in nine of ten, but about one magnetic run in fifty ended in another state."}, "notes": ["A learned potential took the relaxation's first steps, and DFT finished it. No distortion of lower symmetry was looked for, except any that an order of spins or orbitals brings, so the crystal may be unstable against one.", "The values with spin–orbit coupling rest on a further run, with no atom moved and the spins started along c. All the others leave it out.", "The hull is built from a list of measured and predicted phases of these elements, in the same method. Most of those were relaxed by a learned potential and then loosely by DFT, which in a few left the potential's cell as it was.", "In our tests the cohesive energies of 22 transition metals missed by 0.4 eV per atom on average, and a compound carries its elements' errors in proportion.", "The states at the Fermi level are averaged over about 0.1 eV.", "A label such as Pt1 counts that element's sites, in the structure's order.", "The formation energy is relative to ferromagnetic fcc Ni, fcc Rh and fcc Pt.", "Our list of phases has no other structure of this formula, so none was compared.", "The magnetic orders were compared without spin–orbit coupling, which is strong on Rh, and can change which is lowest.", "r²SCAN can give a metal moments that are too large, or that the real one lacks, and can choose the wrong order."], "values": {"formation_energy_eV_per_atom": -0.063, "energy_above_hull_meV_per_atom": 18, "cohesive_energy_eV_per_atom": 5.54, "band_gap_eV": 0.0, "states_at_fermi_level_per_eV_per_atom": 1.07, "unenhanced_sommerfeld_coefficient_mJ_per_K2_per_mol_of_atoms": 2.51, "density_g_per_cm3": 18.56, "volume_Å3_per_atom": 14.48, "magnetic_order": "ferromagnetic", "kind_of_order_is_decided_in_this_method": true, "net_moment_μB_per_formula_unit": 5.34, "formation_energy_with_spin_orbit_eV_per_atom": -0.056, "band_gap_with_spin_orbit_eV": 0.0, "states_at_fermi_level_with_spin_orbit_per_eV_per_atom": 1.14, "dimensions_of_bonding": 3, "is_polar": false, "nearest_neighbours_Å": {"Ni–Pt": 2.65, "Pt–Pt": 2.68, "Rh–Pt": 2.72}, "neighbours": {"Ni": "10 Pt at 2.65 to 2.77 Å and 2 Ni at 2.75 Å [cuboctahedron]", "Rh": "12 Pt (2 at 2.72, 6 at 2.77 and 4 at 2.78 Å) [cuboctahedron]", "Pt1": "3 Ni at 2.65 Å, 8 Pt at 2.68 to 2.94 Å and 1 Rh at 2.77 Å [cuboctahedron]", "Pt2": "8 Pt (2 at 2.70, 3 at 2.72 and 3 at 2.75 Å), 3 Ni (1 at 2.70 and 2 at 2.77 Å) and 1 Rh at 2.72 Å [cuboctahedron]", "Pt3": "3 Ni (1 at 2.65 and 2 at 2.68 Å), 7 Pt at 2.68 to 2.81 Å and 2 Rh at 2.78 Å [cuboctahedron]", "Pt4": "1 Ni at 2.67 Å, 9 Pt at 2.72 to 2.82 Å and 2 Rh at 2.77 Å [cuboctahedron]"}, "shortest_distances_of_other_pairs_Å": {"Ni–Rh": 3.85, "Rh–Rh": 3.87}, "lowest_mixture_of_other_formulas": [{"formula": "Ni2Pt7", "space_group": "P-31m", "share_of_atoms": 0.818, "formation_energy_eV_per_atom": -0.093, "structure_is_from": "Alexandria"}, {"formula": "RhPt", "space_group": "I4_1/amd", "share_of_atoms": 0.182, "formation_energy_eV_per_atom": -0.029, "structure_is_from": "Alexandria"}], "energy_above_that_mixture_meV_per_atom": 18}, "structure": {"cell": {"a": 13.901, "b": 3.873, "c": 6.154, "beta": 105.91}, "sites": [["Ni", "4i", 0.2739, 0, 0.3647], ["Rh", "2a", 0, 0, 0], ["Pt", "4i", 0.0987, 0, 0.4561], ["Pt", "4i", 0.1823, 0, 0.9161], ["Pt", "4i", 0.3591, 0, 0.8056], ["Pt", "4i", 0.4513, 0, 0.2734]], "relaxed_in": "r²SCAN", "before_relaxation": {"source": "a calculated one from the Alexandria database", "space_group": "C2/m", "cell": {"a": 14.005, "b": 3.916, "c": 6.18, "beta": 105.89}, "sites": [["Ni", "4i", 0.2724, 0, 0.365], ["Rh", "2a", 0, 0, 0], ["Pt", "4i", 0.0972, 0, 0.4567], ["Pt", "4i", 0.1828, 0, 0.9145], ["Pt", "4i", 0.3589, 0, 0.8044], ["Pt", "4i", 0.4518, 0, 0.2716]]}}, "run_times": {"relaxation_and_ground_state": ["The learned potential PET-OMat, first guess at the structure, which DFT may not use (11 atoms): 7 s on 4 vCPUs (Intel Xeon).", "r²SCAN single point, 2 runs (11 atoms): 39 s (72 k-points, spin-polarised) and 47 s (336 k-points, light settings) on 4 vCPUs (Intel Xeon).", "r²SCAN single point, 22 runs (spin-polarised): from 9 s (11 atoms, 336 k-points, light settings) to 7.3 min (44 atoms, 90 k-points, light settings) on 16 vCPUs, summing to 23 min.", "r²SCAN relaxation, 3 runs (spin-polarised, 5 steps): from 21 s (11 atoms, 240 k-points) to 81 s (22 atoms, 120 k-points) on 16 vCPUs, summing to 2.9 min.", "r²SCAN single point with band energies (11 atoms, 600 k-points, bands at 404 k-points, spin-polarised): 66 s on 16 vCPUs (Intel Xeon).", "r²SCAN single point with density of states (11 atoms, 135 k-points, 1,080-point k-mesh for the density of states, spin-polarised): 31 s on 16 vCPUs (Intel Xeon).", "r²SCAN+SOC single point with density of states (11 atoms, 135 k-points, 1,080-point k-mesh for the density of states): 2.6 min on 16 vCPUs (Intel Xeon).", "Together these used 8.2 vCPU-hours."]}}